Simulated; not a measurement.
{"what": "The least recoil energy that knocks AlF off a surface, as in sputtering and in the ion step of plasma atomic layer etching", "surface": "bare Al(100), then modified (added F: 24 in the cell, or 18.9 per nm²)", "kick": "It's given to the group AlF, led by its Al, along the outward normal. All its atoms get the same velocity, whereas a real collision usually hits one. Of a recoil of the Al alone, only 59% would be the motion of the group as a whole, so its threshold could be quite different.", "series": "Other records change the material, its ending, the modifier, its coverage, the kicked atoms or the angle.", "method": "Born–Oppenheimer molecular dynamics in plane-wave PAW DFT, with r²SCAN in VASP, a cutoff of 400 eV and no dipole correction. It has a shifted 2×2 mesh, Gaussian smearing of 0.2 eV, whose free energy it follows, and the PAW files Al and F.", "search": "The kicked atoms are given one common velocity, and the rest start still, at 0 K. Velocity Verlet moves them on VASP's forces, with no thermostat and a time step that keeps each move under about 0.1 Å. As bonds stretch, the electrons are solved again from spin-polarised starts, and a lower state is taken. A trial near the threshold then goes back to about where that state became the lower. The energy that it still gains is added to the outward motion of the kicked atoms and their ligands. A trial ends once the leading atom has turned back, or has come clear, with whatever it carries, by 2.5 Å more than the covalent radii's sum and at least 4 Å, or by 0.8 Å less once it's over the whole slab and pulled by under 0.2 eV/Å. One that does neither in 1.6 ps or 700 steps, or that nears the slab's next image, counts as not leaving. One that is clear counts as leaving if it has energy to spare. That is its kinetic energy along the normal, less the binding that remains and the numerical drift of the total energy, of which a hot molecule, or one with atoms that weren't kicked, is charged only its rise's share. The binding comes from the slab and the fragment calculated apart, each neutral and as it stands. Kicks are tried until one that takes it off and one that doesn't lie within 6%. That assumes that a stronger kick never does less, which can fail where the atom runs into others or can take them with it. Where that seemed likely, a weaker kick was tried too.", "limits": "This is one site and one direction, and counts only the first flight. What leaves is taken to be neutral, and the electrons stay in their lowest state that was found. Their total spin is free to change, which a real flight may be too quick for, and would then cost more. There are no vibrations, which would spread the threshold, and no spin–orbit coupling, which would lower it for a heavy open-shell atom. It isn't the ion energy at which sputtering begins, since an ion passes on only part of its energy, and that has to be turned outwards.", "check_against_measurements": "Three thresholds in r²SCAN were checked against electron-beam damage. A threshold's largest part is the energy to free an atom, which was checked by 24 elements' cohesive energies, without zero-point or spin–orbit terms. In r²SCAN those are a mean of 0.36 eV (6%) off, and the differences between elements 0.51 eV (25%), of which 94% have the right sign. The three thresholds meet the marks that were set beforehand, but those differences miss theirs, of 20%, so a comparison between elemental solids is rough. Al's own cohesive energy is 3.61 eV, 6.5% over the measured one (Kittel, 2005). Its bonds to other elements weren't checked.", "slab": "Al₈₀F₂₄, over 127 Å². The slab was cut from the bulk crystal, with 5 atomic layers. The lowest 2 are held at the bulk's places. The modified layer is the lowest, in r²SCAN+rVV10 in our DFT code, of those that learned potentials proposed after 21,923 trial structures. A plasma leaves a layer that is less ordered, and often thicker. Its lattice is r²SCAN+rVV10's, from our DFT code. Its free atoms were relaxed in r²SCAN in VASP, to a largest force of 0.03 eV/Å.", "threshold_in_r²SCAN": {"eV": 9.95, "between_eV": [9.687, 10.22], "found": "as the middle of those two kicks, to within 2.7%", "the_Al_leaves_just_above_it_as": "AlF", "ratio_to_the_frozen_removal_energy": 1.23}, "the_kicked_atoms": {"about": "In r²SCAN, before the kick. Bonds are judged by distance, up to 1.25 times the covalent radii's sum, but none is counted between a compound's cations, and only one for an H on a non-metal. Bader's charges scatter by about 0.1 e between like atoms.", "kicked_mass_Da": 46.0, "depth_of_the_Al_under_the_highest_atom_Å": 1.13, "bonds_to_the_rest_Å": {"Al–F": [1.8, 1.81, 1.81, 1.82]}, "bonds_within_the_group_Å": {"Al–F": [1.64]}, "Bader_charges_e": {"the_kicked_Al": 2.54, "the_whole_group": 1.7, "mean_of_the_atoms_that_hold_it": {"F": -0.88}}}, "frozen_removal_energy": {"about": "The energy to take the kicked atoms far away with every atom frozen, theirs and the slab's, as single points on the r²SCAN structure. The slab and the free atoms are each neutral, and each the lowest that a few starting spins led to. The other methods start from r²SCAN's electronic states, and only rVV10 has long-range dispersion. Nothing relaxes, so it's more than a desorption energy.", "eV": {"r²SCAN": 8.1, "r²SCAN+rVV10": 8.28, "PBEsol": 7.54, "RPBE": 6.44}, "the_methods": "agree that it costs energy", "spread_eV": 1.84, "spread_%_of_r²SCAN's": 22.8, "moments_in_r²SCAN_μB": {"free AlF": 0, "the slab that is left": 0.0}}, "trials_in_r²SCAN": [{"kick_eV": 9.687, "outcome": "the Al turned back", "after_fs": 325, "steps_calculated": 141, "highest_rise_of_the_group's_centre_Å": 3.36, "gained_by_changes_of_spin_state_eV": 0.03, "drift_of_the_total_energy_%_of_the_kick": -2.4}, {"kick_eV": 10.22, "outcome": "AlF leaves", "after_fs": 273, "steps_calculated": 128, "highest_rise_of_the_group's_centre_Å": 4.65, "kinetic_energy_along_the_normal_eV": 0.05, "binding_that_remains_eV": 0.02, "spare_eV": 0.02, "gained_by_changes_of_spin_state_eV": 0.04, "drift_of_the_total_energy_%_of_the_kick": 0.3}, {"kick_eV": 11.64, "outcome": "AlF leaves", "after_fs": 109, "steps_calculated": 71, "highest_rise_of_the_group's_centre_Å": 4.61, "kinetic_energy_along_the_normal_eV": 2.23, "binding_that_remains_eV": 0.23, "spare_eV": 2.08, "gained_by_changes_of_spin_state_eV": 0.06, "drift_of_the_total_energy_%_of_the_kick": -1.0}], "the_slowest_flight_that_left": {"about": "In r²SCAN, after the kick of 10.22 eV. The rise, the kinetic energy and the pull are along the normal, for the centre of mass of the kicked atoms with any ligands that hung on them, less any that have broken away. Their moment is that within the PAW spheres, which hold only part of it.", "columns": ["fs", "rise_Å", "kinetic_energy_eV", "the_cell's_potential_energy_eV", "pull_back_eV_per_Å", "moment_μB"], "rows": [[8.2, 0.52, 8.91, 1.26, 3.8, 0.0], [16.72, 1.01, 6.92, 2.95, 4.14, 0.0], [27.4, 1.55, 5.08, 4.1, 2.8, 0.17], [39.05, 2.05, 3.79, 4.93, 2.42, 0.27], [51.76, 2.51, 2.63, 5.29, 2.68, 0.31], [69.31, 3.0, 1.27, 5.94, 2.57, 0.32], [99.17, 3.53, 0.5, 5.86, 0.75, 0.14], [144.78, 4.0, 0.12, 6.45, 0.28, 0.0], [242.46, 4.51, 0.05, 6.99, -0.01, 0.0]], "hardest_pull_eV_per_Å": 4.15, "at_a_rise_of_Å": 0.77, "as_AlF_comes_clear": {"angle_from_the_normal_deg": 79, "kinetic_energy_of_its_sideways_motion_eV": 1.41, "kinetic_energy_of_its_rotation_and_vibration_eV": 0.2, "kinetic_energy_of_the_slab_eV": 1.4, "largest_move_of_an_atom_of_the_slab_Å": 1.98}}, "tests_of_the_method": {"The frozen removal energy in r²SCAN on a Γ-centred 3×3 mesh": {"eV": 8.16, "difference_eV": 0.06, "difference_%": 0.8}}, "structure": {"about": "In Å, with atoms counted from 0.", "cell": [[11.281, 0.0, 0.0], [0.0, 11.281, 0.0], [0.0, 0.0, 26.0]], "symbols": ["Al", "Al", "Al", "Al", "Al", "Al", "Al", "Al", "Al", "Al", "Al", "Al", "Al", "Al", "Al", "Al", "Al", "Al", "Al", "Al", "Al", "Al", "Al", "Al", "Al", "Al", "Al", "Al", "Al", "Al", "Al", "Al", "Al", "Al", "Al", "Al", "Al", "Al", "Al", "Al", "Al", "Al", "Al", "Al", "Al", "Al", "Al", "Al", "Al", "Al", "F", "F", "F", "F", "F", "Al", "Al", "Al", "Al", "Al", "Al", "Al", "Al", "Al", "Al", "Al", "Al", "Al", "Al", "Al", "Al", "Al", "Al", "Al", "Al", "Al", "F", "F", "F", "F", "F", "F", "F", "F", "F", "Al", "Al", "Al", "Al", "Al", "Al", "F", "F", "F", "F", "Al", "Al", "Al", "F", "F", "F", "F", "F", "F"], "positions": [[1.41, 1.41, 2.0], [1.41, 4.23, 2.0], [1.41, 7.051, 2.0], [1.41, 9.871, 2.0], [4.23, 1.41, 2.0], [4.23, 4.23, 2.0], [4.23, 7.051, 2.0], [4.23, 9.871, 2.0], [7.051, 1.41, 2.0], [7.051, 4.23, 2.0], [7.051, 7.051, 2.0], [7.051, 9.871, 2.0], [9.871, 1.41, 2.0], [9.871, 4.23, 2.0], [9.871, 7.051, 2.0], [9.871, 9.871, 2.0], [2.82, 2.82, 3.994], [2.82, 5.64, 3.994], [2.82, 8.461, 3.994], [2.82, 0.0, 3.994], [5.64, 2.82, 3.994], [5.64, 5.64, 3.994], [5.64, 8.461, 3.994], [5.64, 0.0, 3.994], [8.461, 2.82, 3.994], [8.461, 5.64, 3.994], [8.461, 8.461, 3.994], [8.461, 0.0, 3.994], [0.0, 2.82, 3.994], [0.0, 5.64, 3.994], [0.0, 8.461, 3.994], [0.0, 0.0, 3.994], [4.228, 4.209, 6.095], [4.228, 6.971, 6.092], [4.215, 9.896, 6.015], [4.222, 1.448, 6.08], [7.053, 4.209, 6.095], [7.053, 6.971, 6.092], [7.067, 9.896, 6.015], [7.061, 1.449, 6.078], [8.447, 5.58, 8.183], [5.64, 8.515, 7.982], [5.642, 2.781, 8.172], [11.279, 5.594, 8.159], [8.434, 8.448, 7.94], [7.023, 7.166, 9.989], [12.924, 9.697, 10.004], [8.44, 6.044, 12.94], [4.244, 7.171, 9.991], [5.634, 1.064, 10.389], [2.813, 3.895, 11.543], [7.224, 6.558, 11.704], [9.67, 6.425, 11.687], [2.82, 2.544, 13.448], [8.462, 7.242, 14.059], [9.863, 4.205, 6.083], [9.881, 6.997, 6.097], [9.878, 9.904, 6.053], [9.886, 1.421, 6.131], [12.7, 4.205, 6.084], [12.681, 6.996, 6.097], [12.685, 9.904, 6.052], [12.678, 1.421, 6.131], [14.11, 5.581, 8.185], [11.283, 8.529, 8.018], [11.283, 0.035, 8.24], [11.282, 2.832, 8.182], [16.917, 5.584, 8.198], [14.127, 8.449, 7.938], [14.128, 0.015, 8.117], [14.092, 2.815, 8.116], [12.648, 7.078, 9.997], [14.109, 6.047, 12.948], [9.904, 7.081, 9.989], [11.282, 0.732, 10.808], [12.674, 3.293, 12.592], [12.871, 6.424, 11.7], [11.278, 4.031, 11.673], [12.51, 1.85, 11.55], [9.658, 4.811, 13.507], [12.897, 4.81, 13.519], [14.092, 7.242, 14.071], [4.036, 6.563, 11.705], [11.277, 2.728, 13.615], [4.063, 4.813, 13.437], [5.643, -0.004, 7.958], [8.436, 0.015, 8.117], [8.473, 2.815, 8.116], [9.644, -1.579, 10.001], [4.236, 3.249, 12.558], [7.036, 3.246, 12.558], [4.379, 1.78, 11.525], [5.637, 3.96, 11.613], [6.89, 1.776, 11.526], [5.636, 2.709, 13.586], [18.256, 9.887, 10.003], [15.593, -1.389, 10.004], [9.88, 3.29, 12.587], [8.456, 3.891, 11.54], [8.454, 2.542, 13.446], [10.081, -0.546, 11.411], [7.21, 4.81, 13.438], [12.487, -0.543, 11.408], [10.048, 1.847, 11.548]], "held_atoms": [0, 1, 2, 3, 4, 5, 6, 7, 8, 9, 10, 11, 12, 13, 14, 15, 16, 17, 18, 19, 20, 21, 22, 23, 24, 25, 26, 27, 28, 29, 30, 31], "kicked_atoms": [47, 54], "direction_of_the_kick": [0, 0, 1], "moves_of_over_0.2_Å_by_the_end_of_the_trial_at_10.22_eV": {"Al 42": [-0.04, 0.22, -0.07], "Al 44": [0.08, 0.19, -0.3], "Al 45": [0.23, 0.46, -0.2], "Al 46": [-0.23, 0.34, 0.27], "Al 47": [0.14, -4.96, 5.79], "Al 48": [0.21, -0.07, 0.26], "Al 49": [0.53, 0.96, 0.24], "F 50": [0.0, 0.41, 0.59], "F 51": [-0.85, 0.77, -0.59], "F 52": [0.98, 0.69, -0.38], "F 53": [0.14, 0.06, 0.14], "F 54": [0.02, -6.15, 3.03], "Al 63": [0.04, 0.12, 0.2], "Al 67": [0.03, 0.23, -0.09], "Al 68": [-0.01, -0.02, 0.2], "Al 71": [-0.11, 0.3, 0.37], "Al 72": [0.02, -0.06, 0.21], "Al 73": [-0.1, 0.16, -0.21], "Al 74": [-0.14, 0.61, 0.26], "Al 75": [0.03, 0.14, 0.54], "F 77": [-0.17, 0.17, 1.05], "F 78": [-0.06, 0.65, -0.02], "F 79": [0.54, -0.85, 1.7], "F 80": [0.07, 0.13, 0.56], "F 81": [-0.03, 0.2, -0.16], "F 82": [0.03, -0.22, 0.08], "F 83": [0.41, -0.34, 0.44], "F 84": [0.04, 0.18, 0.51], "Al 85": [-0.22, 0.21, 0.09], "Al 86": [-0.22, 0.08, -0.1], "Al 88": [-0.61, 0.23, 0.11], "Al 89": [0.2, 0.25, 0.47], "Al 90": [0.15, -0.01, 1.17], "F 91": [0.24, 0.87, -0.11], "F 92": [0.41, 0.3, 0.99], "F 93": [0.22, 0.37, 0.64], "F 94": [-0.15, -0.23, 0.42], "Al 95": [-0.48, 0.84, 0.32], "Al 96": [-0.27, -0.12, 0.13], "Al 97": [0.1, -0.09, 1.17], "F 98": [0.12, 0.27, 1.56], "F 99": [0.09, -0.51, 0.58], "F 100": [-0.18, 0.43, -0.33], "F 101": [-0.25, -0.68, 1.64], "F 102": [-0.2, 0.6, 0.09], "F 103": [-0.04, 0.16, 0.76]}}, "run_times": ["r²SCAN relaxation in VASP (104 atoms): 2,186 s on 32 vCPUs (Intel Xeon).", "single point in VASP (r²SCAN), 6 runs (102 to 104 atoms): 293 to 1,732 s each on 32 vCPUs (AMD EPYC, Intel Xeon).", "single points of a free atom or molecule in VASP, in several spin states (r²SCAN), 3 runs (2 atoms): 30 to 37 s each on 16 vCPUs (AMD EPYC, Intel Xeon).", "a leg of a r²SCAN trajectory in VASP, 19 runs (104 atoms): 1,517 to 12,175 s each on 32 vCPUs (AMD EPYC, Intel Xeon).", "single points in VASP (r²SCAN, r²SCAN+rVV10, PBEsol, RPBE), 2 runs (102 to 104 atoms): 573 to 624 s each on 32 vCPUs (AMD EPYC).", "single points of a free atom or molecule in VASP, in several spin states (r²SCAN, r²SCAN+rVV10, PBEsol, RPBE) (2 atoms): 52 s on 16 vCPUs (Intel Xeon).", "r²SCAN single point in VASP, with Bader's charges by critic2 (104 atoms): 438 s on 32 vCPUs (Intel Xeon)."]}